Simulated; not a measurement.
{"formula": "Cu2RhGa", "space_group": "F-43m", "property": "plasma frequency and Fermi velocity", "method": {"name": "r²SCAN", "program": "The DFT code and BoltzTraP2 26.3.1", "known_error": "In our tests on 28 metals, its plasma frequencies missed the measured ones by 13% in the median and were mostly too high, most of all in the magnets Fe and FeSn, at 1.7 and 2.6 times the measured."}, "notes": ["BoltzTraP2 interpolated the bands from 145 irreducible k-points. The sums over the Fermi surface are at 300 K, without spin–orbit coupling. The plasma frequency is Drude's, unscreened. All electrons are taken to have one mean free path λ, which isn't calculated. Correlations that make electrons heavier are left out."], "structure": {"cell": {"a": 5.875}, "sites": [["Cu", "4a", 0, 0, 0], ["Cu", "4c", 0.25, 0.25, 0.25], ["Rh", "4b", 0.5, 0.5, 0.5], ["Ga", "4d", 0.75, 0.75, 0.75]], "relaxed_in": "r²SCAN", "starting_structure": "a calculated one from the Open Quantum Materials Database"}, "values": {"plasma_frequency_eV": 7.04, "rms_fermi_velocity_1e5_m_per_s": 7.3, "resistivity_times_mean_free_path_1e-16_ohm_m2": 7.93}, "ground_state": {"method": "r²SCAN", "program": "dft", "energy_above_hull_meV_per_atom": 97, "magnetic_order": "none"}, "notes_on_the_results": {"notes": ["On their own k-mesh, these sums have 0.45 states per eV and atom at the Fermi level."]}, "run_times": {"this_property": ["r²SCAN single point with band energies, 3 runs (4 atoms, 1,024 k-points): from 10 s (bands at 56 k-points) to 24 s (bands at 320 k-points) on 4 vCPUs (Intel Xeon), summing to 48 s.", "BoltzTraP2, band interpolation and Boltzmann transport, 2 runs (4 atoms, 3 bands): 8 s (56 irreducible k-points) and 8 s (145 irreducible k-points) on 4 vCPUs (AMD EPYC).", "Together these used 4.3 vCPU-minutes."]}}